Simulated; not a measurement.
{"formula": "C21H14N2O3", "space_group": "P-1", "property": "Bader charges", "method": {"name": "r²SCAN+rVV10, with Bader's analysis of the density", "program": "our DFT code", "known_error": "In our tests on over 100 crystals, our DFT code's and VASP's mean charges of an element differed by 0.01 e in the median, and by about 0.3 e at most, in perchlorates, where our DFT code's match a calculation with all the electrons."}, "notes": ["Sites are numbered by element in the order of the structure's list, and are given only where an element's atoms differ by 0.05 e or more.", "A Bader charge is not an oxidation state: in a salt it's usually smaller, and in an alloy it also counts how the atoms share the space.", "Our own script averages the atoms' charges, and gives any maximum of the density on a bond between two like atoms of a non-metal or metalloid to those atoms."], "caution": "The crystal's structure or ground state is in some doubt; see the notes after the results.", "values": {"mean_charges_e": {"C": 0.24, "H": 0.07, "O": -1.19, "N": -1.26}, "charges_of_unlike_sites_e": {"C1": -0.05, "C2": 1.11, "C3": -0.03, "C4": 0.01, "C5": 0.03, "C6": -0.03, "C7": -0.02, "C8": 1.54, "C9": -0.04, "C10": 0.46, "C11": -0.03, "C12": 0.35, "C13": 0.01, "C14": 0.54, "C15": 1.05, "C16": -0.03, "C17": -0.01, "C18": 0.3, "C19": -0.04, "C20": -0.03, "C21": -0.03, "H1": 0.07, "H2": 0.06, "H3": 0.04, "H4": 0.14, "H5": 0.05, "H6": 0.05, "H7": 0.07, "H8": 0.05, "H9": 0.05, "H10": 0.18, "H11": 0.08, "H12": 0.06, "H13": 0.05, "H14": 0.08, "O1": -1.17, "O2": -1.24, "O3": -1.17, "N1": -1.2, "N2": -1.31}, "mean_basin_volumes_Å3": {"C": 9.8, "H": 6.3, "O": 15.7, "N": 13.2}}, "structure": {"cell": {"a": 5.274, "b": 9.61, "c": 14.906, "alpha": 95.46, "beta": 92.72, "gamma": 90.72}, "sites": [["C", "2i", 0.0453, 0.2292, 0.0264], ["C", "2i", 0.0189, 0.2017, 0.6409], ["C", "2i", 0.0535, 0.3211, 0.8819], ["C", "2i", 0.0959, 0.555, 0.3234], ["C", "2i", 0.0895, 0.483, 0.615], ["C", "2i", 0.1242, 0.694, 0.3091], ["C", "2i", 0.1552, 0.3164, 0.9692], ["C", "2i", 0.1428, 0.6248, 0.5982], ["C", "2i", 0.162, 0.7592, 0.1479], ["C", "2i", 0.1875, 0.3034, 0.3033], ["C", "2i", 0.1692, 0.8517, 0.0033], ["C", "2i", 0.2103, 0.0076, 0.5891], ["C", "2i", 0.2387, 0.4394, 0.281], ["C", "2i", 0.2349, 0.3811, 0.5711], ["C", "2i", 0.2787, 0.7572, 0.2404], ["C", "2i", 0.2739, 0.8451, 0.0896], ["C", "2i", 0.3233, 0.1883, 0.2698], ["C", "2i", 0.3314, 0.1271, 0.5427], ["C", "2i", 0.4361, 0.4542, 0.2225], ["C", "2i", 0.4242, 0.6588, 0.8103], ["C", "2i", 0.5208, 0.2079, 0.2142], ["H", "2i", 0.1276, 0.2236, 0.094], ["H", "2i", 0.1394, 0.387, 0.8363], ["H", "2i", 0.1352, 0.9236, 0.5405], ["H", "2i", 0.2702, 0.0864, 0.2898], ["H", "2i", 0.3217, 0.3793, 0.9927], ["H", "2i", 0.2528, 0.9207, 0.959], ["H", "2i", 0.2947, 0.1178, 0.4696], ["H", "2i", 0.2703, 0.6429, 0.8541], ["H", "2i", 0.3492, 0.9599, 0.6328], ["H", "2i", 0.3819, 0.4054, 0.5264], ["H", "2i", 0.4417, 0.9058, 0.1141], ["H", "2i", 0.3655, 0.8806, 0.8086], ["H", "2i", 0.4861, 0.5569, 0.2044], ["H", "2i", 0.4657, 0.8587, 0.4418], ["O", "2i", -0.0042, 0.7266, 0.6392], ["O", "2i", 0.3035, 0.6641, 0.5499], ["O", "2i", 0.485, 0.8126, 0.2613], ["N", "2i", 0.0089, 0.0683, 0.644], ["N", "2i", 0.1976, 0.2486, 0.5831]], "relaxed_in": "r²SCAN+rVV10", "starting_structure": "a measured one from the Crystallography Open Database"}, "ground_state": {"method": "r²SCAN+rVV10", "program": "our DFT code", "energy_above_hull_meV_per_atom": 235, "magnetic_order": "none"}, "notes_on_the_results": {"notes": ["The basins leave out 2% of the cell, where the density is under 0.001 electrons per bohr³.", "The remaining notes are on the crystal's structure and ground state.", "Its volume ends 8% smaller than in the measured structure from which it began. The calculation leaves out thermal and zero-point expansion.", "In our tests on crystals of molecules, so narrow a gap in r²SCAN+rVV10 was typically 25 to 40% narrower than HSE06's, which may itself be too narrow."]}, "run_times": {"this_property": ["Our DFT code, r²SCAN+rVV10 single point with Bader charges (80 atoms, 56 k-points): 66 s on 16 vCPUs (Intel Xeon)."]}}